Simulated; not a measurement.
{"formula": "Sc2RuZn4", "space_group": "P4/nmm", "property": "relaxed structure and formation energy", "method": {"name": "r²SCAN", "program": "dft", "known_error": "On alloys and other crystals with few anions or none in our tests, it missed measured formation enthalpies by 0.05 eV per atom and volumes by 1.5% on average. Its competing phases and elements may have used any of our builds. Put on one zero, their energies agreed within 0.13 meV per atom in nine of ten, but about one magnetic run in fifty ended in another state."}, "notes": ["A learned potential took the relaxation's first steps, and DFT finished it. No distortion of lower symmetry was looked for, except any that an order of spins or orbitals brings, so the crystal may be unstable against one.", "The hull is built from a list of measured and predicted phases of these elements, in the same method. Most of those were relaxed by a learned potential and then loosely by DFT, which in a few left the potential's cell as it was.", "In our tests the cohesive energies of 22 transition metals missed by 0.4 eV per atom on average, and a compound carries its elements' errors in proportion.", "The states at the Fermi level are averaged over about 0.1 eV.", "A label such as Sc1 counts that element's sites, in the structure's order.", "The formation energy is relative to hcp Sc (ferromagnetic in r²SCAN, unlike the real metal; the moments lower that metal by about 40 meV per Sc atom), hcp Ru and hcp Zn.", "Our list of phases has no other structure of this formula, so none was compared."], "structure": {"origin_choice": 2, "cell": {"a": 6.744, "c": 4.92}, "sites": [["Sc", "2a", 0.75, 0.25, 0], ["Sc", "2c", 0.25, 0.25, 0.2465], ["Ru", "2b", 0.75, 0.25, 0.5], ["Zn", "8j", 0.0592, 0.0592, 0.7291]], "relaxed_in": "r²SCAN", "before_relaxation": {"source": "a guess, made by putting other elements into another crystal's structure, and relaxing or resizing it with learned potentials", "space_group": "P4/nmm", "origin_choice": 2, "cell": {"a": 6.774, "c": 4.934}, "sites": [["Sc", "2a", 0.75, 0.25, 0], ["Sc", "2c", 0.25, 0.25, 0.2443], ["Ru", "2b", 0.75, 0.25, 0.5], ["Zn", "8j", 0.0605, 0.0605, 0.7281]]}}, "values": {"formation_energy_eV_per_atom": -0.442, "energy_above_hull_meV_per_atom": 0, "cohesive_energy_eV_per_atom": 3.33, "band_gap_eV": 0.0, "states_at_fermi_level_per_eV_per_atom": 0.12, "unenhanced_sommerfeld_coefficient_mJ_per_K2_per_mol_of_atoms": 0.29, "density_g_per_cm3": 6.72, "volume_Å3_per_atom": 15.98, "magnetic_order": "none", "dimensions_of_bonding": 3, "is_polar": false, "nearest_neighbours_Å": {"Sc–Ru": 2.46, "Zn–Zn": 2.52, "Sc–Zn": 2.79}, "neighbours": {"Sc1": "2 Ru at 2.46 Å (180° apart), 8 Zn at 2.79 Å and 4 Sc at 3.58 Å", "Sc2": "12 Zn (4 at 2.95, 4 at 2.99 and 4 at 3.13 Å), 4 Sc at 3.58 Å and 4 Ru at 3.60 Å", "Ru": "2 Sc at 2.46 Å and 8 Zn at 2.70 Å", "Zn": "4 Zn (1 at 2.52, 2 at 2.57 and 1 at 2.89 Å), 2 Ru at 2.70 Å and 5 Sc at 2.79 to 3.13 Å"}, "lowest_mixture_of_other_formulas": [{"formula": "Sc2RuZn3", "space_group": "R-3m", "share_of_atoms": 0.429, "formation_energy_eV_per_atom": -0.463, "structure_is_from": "Alexandria"}, {"formula": "ScZn3", "space_group": "Pnma", "share_of_atoms": 0.286, "formation_energy_eV_per_atom": -0.359, "structure_is_by_analogy": true}, {"formula": "ScRuZn2", "space_group": "I4/mmm", "share_of_atoms": 0.286, "formation_energy_eV_per_atom": -0.438, "structure_is_from": "Alexandria"}], "energy_above_that_mixture_meV_per_atom": -16}, "notes_on_the_results": {"notes": ["The relaxed crystal is itself among the listed phases, one built by analogy with a form of Ce₂RuZn₄.", "No lower state came from starting with parallel or opposed spins.", "It has no gap, as the valence and conduction bands overlap, by at least 0.32 eV."]}, "run_times": {"relaxation_and_ground_state": ["The learned potential PET-MAD, first guess at the structure, which DFT may not use (14 atoms): 13 s on 4 vCPUs (AMD EPYC).", "r²SCAN single point, 7 runs (14 atoms): from 10 s (144 k-points, light settings) to 25 s (144 k-points, spin-polarised, light settings) on 4 vCPUs (AMD EPYC), summing to 2.0 min.", "r²SCAN single point, 4 runs (28 atoms, 72 k-points, spin-polarised, light settings): 12 to 21 s each on 16 vCPUs, summing to 63 s.", "r²SCAN relaxation (14 atoms, 160 k-points, 5 steps): 12 s on 16 vCPUs (AMD EPYC).", "r²SCAN single point with band energies, 2 runs (14 atoms, 200 k-points): 7 s (bands at 118 k-points) and 20 s (bands at 335 k-points) on 16 vCPUs (AMD EPYC).", "r²SCAN single point with band energies, 2 runs (14 atoms, 200 k-points): 20 s (bands at 25 k-points) and 23 s (bands at 35 k-points) on 4 vCPUs (AMD EPYC).", "Together these used 39 vCPU-minutes."]}}